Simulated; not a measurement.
{"formula": "La3Cu2S6", "space_group": "I4/mmm", "property": "optical response and colour of a metal", "method": {"name": "r²SCAN", "program": "dft", "known_error": "In our tests on 21 metals, its reflectance near 633 nm missed the measured one by 4 percentage points in the median, but by 19 to 28 in copper, TiN and AuAl₂, and in an earlier test by 38 in VN."}, "notes": ["The spectrum is that of independent particles, without local fields or spin–orbit coupling. The free electrons' damping isn't calculated, but taken as 0.1 eV. The transitions between bands are smeared by 0.1 eV, and their lifetimes, which would smooth peaks and dips, are left out.", "A reflectance is a flat surface's at normal incidence, and the colour is that of its mirror reflection in daylight. They and ε are means over polarisations. The film is free-standing and has that mean ε, and the sunlight is AM1.5G. The sphere is far smaller than the wavelength, and a value for a range is a mean over photon energy.", "r²SCAN misplaces the f levels of La, so the transitions from or to them are unreliable.", "The lowest plasmon is taken as the first energy at which ε₁ rises through zero with an ε₂ under 2, or under 5 if that zero is sharp. The strongest peak of energy loss can lie far higher."], "structure": {"cell": {"a": 4.569, "c": 22.878}, "sites": [["La", "2a", 0, 0, 0], ["La", "4e", 0, 0, 0.1725], ["Cu", "4e", 0, 0, 0.4023], ["S", "4e", 0, 0, 0.2956], ["S", "8g", 0, 0.5, 0.0824]], "relaxed_in": "r²SCAN", "starting_structure": "a calculated one from the Alexandria database"}, "values": {"unscreened_plasma_energy_of_free_electrons_eV": 2.75, "least_unscreened_plasma_energy_over_polarisations_eV": 0.13, "polarisation_of_plasmon_and_onset": "across c", "lowest_plasmon_eV": 1.14, "interband_onset_eV": 1.89, "width_of_clear_window_above_plasmon_eV": 0.76, "reflectance_percent": {"450 nm": 29, "550 nm": 25, "633 nm": 23, "650 nm": 22}, "permittivity_at_633_nm": {"ε1": 7.9, "ε2": 1.4}, "interband_ε2": {"0.5 eV": 0.0, "0.75 eV": 0.0, "1 eV": 0.0, "1.25 eV": 0.63, "1.5 eV": 0.53, "2 eV": 1.4, "3 eV": 5.7, "5 eV": 11}, "colour_CIELAB": {"L*": 57, "a*": -1, "b*": -6, "C*": 7}, "sunlight_absorbed_by_an_opaque_piece_percent": 71, "daylight_through_a_10_nm_film_percent": 71, "width_of_hyperbolic_range_eV": 0.78, "absorption_of_a_small_sphere_in_water_um2_per_um3": {"400 to 700 nm": 4.7, "700 to 1350 nm": 9.0}, "mean_interband_ε2_from_800_to_2500_nm": 0.24}, "ground_state": {"method": "r²SCAN", "program": "dft", "energy_above_hull_meV_per_atom": 86, "magnetic_order": "none"}, "notes_on_the_results": {"notes": ["The free electrons' plasma energy is 2.75 eV (3.4 across c and 0.1 along c). The plasmon is given for light polarised across c, where the crystal conducts best. With the transitions between bands, the lowest plasmon lies at 1.14 eV, where that polarisation's ε₁ rises through zero and ε₂, with the free electrons' part, is 0.93. By axis, the lowest plasmons are: 1.14 eV across c and none under 8 eV (a zero at 6.46 eV is too damped) along c.", "Up to 8 eV, the mean ε₂ of the transitions between bands has a local peak of 11 at 5.0 eV. For light polarised across c, the ε₂ of the transitions between bands first reaches 1 at 1.89 eV. It stays under 1 from the plasmon up to 1.89 eV, which is a clear window of 0.76 eV.", "At 633 nm, depending on the polarisation, it reflects 20% across c and 28% along c, a contrast of 8 points.", "Between 0.5 and 5 eV, a small sphere of it in water absorbs with its most prominent peak at 0.98 eV, where its cross-section for each volume is 58 μm² per μm³ and ε is −3.4 + 1.2i for the polarisation that absorbs most. The sphere's plasmon needs ε₁ near −3.5 and a small ε₂.", "From 0.3 eV, the lowest energy that is looked at, to 1.08 eV the crystal is hyperbolic: ε₁ is negative for one polarisation and positive for another, and in both larger in size than ε₂. The loss matters least at 0.68 eV, where ε is −16 + 3.5i across c and 8.5 + 0.01i along c. Its upper end is set by the negative ε₁, and just beyond it ε is −0.90 + 0.93i across c."]}, "run_times": {"this_property": ["r²SCAN single point with independent-particle optics (11 atoms, 256 k-points, 128-point k-mesh for the optics, 158 bands, k·p interpolation between the k-points): 2.0 min on 4 vCPUs (Intel Xeon)."]}}